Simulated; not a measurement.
{"material": "amorphous SiO₂/largely crystalline HfO₂ with an oxide layer of 75% W and 25% Rb", "family": "dipole layers between amorphous silica and largely crystalline hafnia", "design": {"dopant": "W", "codopant": "Rb", "share": 25}, "added_cations_1e14_per_cm2": {"Rb": 1.81, "W": 5.44}, "method": "Learned potentials made this structure. NEP89 quenched the two films, and PET-MAD relaxed them, and then, with every mass set to 25 u, melted the middle of the stack at 5000 K, held it at 3200 K for 4.5 ps, cooled it to 1400 K in 9 ps and then to 100 K, and relaxed it. r²SCAN at 500 eV (PAW, Γ point, dipole correction) then relaxed it for up to 12 steps, towards 0.12 eV/Å. Atoms tagged 0 stayed where the potentials put them, and those tagged 2 moved as one body. The undoped stacks' and crystalline oxides' values were calculated beforehand in the DFT code, with the same PAW files. A threshold shift is the vacuum step of a blank, which is the same stack with a layer of HfO₂, less this stack's.", "check_against_measurements": "This method missed its check: for six elements, differences between mean shifts were 0.32 V off, where 0.25 was allowed and predicting no change gives 0.44. That supports a large change's direction, and not its size. The other quantities are unchecked. No measured shift was compared for Rb. No measured shift was compared for W.", "limits": "There is no silicon channel, gate metal or fixed charge, and the layer was put at the interface by hand. The potentials have no explicit long-range electrostatics. PET-MAD's energies favour large dipoles more than r²SCAN's do, so it probably exaggerates differences between layers. The slab's free faces can set its gap. The melt's height is fixed by an assumed volume for each oxide, which the added thickness mostly repeats.", "note": "This is one small glass. Its step scatters from glass to glass by 0.6 to 1.2 V, depending on the layer, so only the mean of many is a prediction. A state's shares are as the DFT code divides it among the atoms, and another division would give other shares.", "zero_of_the_shifts": "The blank only adds HfO₂ to HfO₂, which should shift nothing, yet its vacuum step lies 0.26 ± 0.05 V from that of the stack with no layer, for an unknown cause. So the zero of these shifts is unsure by about that much, and those from the blank were mostly more negative than the measured ones.", "threshold_shift_of_all_cells_V": {"mean": -0.943, "standard_error": 0.091, "cells": 125, "mean_from_the_stack_with_no_layer": -0.665}, "r2SCAN": {"vacuum_step_hafnia_less_silica_eV": -0.615, "slab_gap_eV": 3.25, "highest_filled_state_shares": {"Si": 0.0, "O": 0.95, "Hf": 0.05, "Rb": 0.0, "W": 0.0}, "lowest_empty_state_shares": {"Si": 0.0, "O": 0.41, "Hf": 0.01, "Rb": 0.0, "W": 0.57}, "threshold_shift_V": -0.789, "largest_force_left_eV_per_angstrom": 1.497, "dopants": {"Rb": {"effective_coordination_number": 5.58, "oxygen_bond_angstrom": 3.024, "share_of_its_oxygens_on_Si": 0.09, "share_of_its_oxygens_on_Hf": 0.36}, "W": {"effective_coordination_number": 4.13, "oxygen_bond_angstrom": 1.821, "share_of_its_oxygens_on_Si": 0.0, "share_of_its_oxygens_on_Hf": 0.41}}, "Si_O_Si_bridges": 48, "oxygens_on_one_Si": 0, "O_O_bonds": 0}, "structure_from_the_learned_potentials": {"cell_angstrom": [10.5, 10.5, 30.0], "elements": "Si O Si O O Si Si O Si O O O O Si O Si O O O O Si O Si O O Si Si Si O O O O Si O O Si O O O Si O O O Si O Si O O O O O O O Si Si O O O O O O O Si Si Si O Si O O Si O O O Hf O O O Hf Hf O Hf O O O O O O O O O O Hf O O O Hf O O O Hf O O O O O Hf O O O Hf O Hf O Hf Hf O Hf O O O O O Hf Hf O Hf Hf O O O Hf O Hf Hf O O Hf O O O Hf O Hf Hf Rb O Rb W O W O O O W O W W O O O O W O O O O O O O O O", "tags": "000011000110111111111010000111101010110101001101010011001110000000001100122111212212122122211111112122112221221221221211122211112212211221222111111111111111111111111111111", "positions_angstrom": [[4.75, 7.036, 8.452], [2.42, 5.132, 5.706], [0.911, 1.338, 5.97], [9.968, 1.146, 5.202], [8.309, 0.631, 11.79], [7.342, 5.636, 9.111], [4.015, 5.354, 6.083], [6.361, 6.863, 8.662], [9.177, 10.267, 5.634], [10.276, 8.124, 9.716], [5.633, 0.617, 11.659], [8.077, 5.046, 7.804], [1.952, 3.855, 12.284], [4.244, 0.685, 10.824], [6.36, 4.619, 9.93], [0.142, 8.223, 11.31], [3.1, 4.444, 10.044], [9.649, 7.195, 12.105], [4.528, 0.771, 9.225], [2.159, 8.819, 9.078], [1.733, 4.674, 9.202], [4.184, 5.686, 7.692], [2.935, 8.45, 10.446], [8.884, 2.545, 7.916], [4.571, 6.675, 5.295], [6.017, 2.934, 6.058], [1.333, 4.062, 6.299], [7.0, 1.359, 11.215], [1.761, 7.845, 11.451], [7.325, 5.431, 12.246], [3.47, 9.802, 11.162], [9.097, 10.41, 7.274], [0.462, 3.591, 11.639], [2.568, 8.235, 5.314], [3.454, 2.031, 11.258], [8.727, 3.839, 6.943], [0.021, 9.78, 11.804], [7.03, 1.277, 9.576], [7.56, 3.459, 5.854], [8.838, 5.817, 11.709], [10.188, 4.301, 6.306], [7.009, 2.876, 11.761], [1.618, 2.688, 5.464], [0.97, 7.788, 8.667], [1.404, 6.234, 8.893], [9.845, 0.674, 11.299], [4.386, 8.223, 7.391], [0.059, 2.022, 11.9], [6.209, 0.022, 7.31], [9.874, 0.751, 9.694], [0.701, 8.116, 7.132], [10.209, 9.089, 5.114], [0.548, 3.951, 10.056], [3.355, 3.653, 11.443], [6.171, 10.5, 5.68], [0.667, 1.459, 7.57], [8.58, 5.975, 10.107], [4.765, 4.245, 12.032], [4.106, 7.419, 9.928], [5.818, 1.536, 5.219], [7.659, 10.104, 5.104], [1.819, 3.884, 7.821], [4.148, 8.184, 5.768], [5.887, 1.155, 8.42], [1.2, 8.951, 5.828], [4.926, 4.071, 5.666], [9.696, 1.158, 8.16], [5.078, 9.391, 5.179], [9.806, 4.582, 12.212], [6.33, 4.33, 11.538], [1.77, 10.483, 5.84], [5.759, 2.565, 7.629], [5.35, 9.853, 15.681], [4.233, 2.5, 24.471], [0.233, 9.504, 22.883], [1.594, 5.946, 16.32], [3.847, 9.574, 19.276], [5.215, 9.545, 20.801], [6.899, 7.75, 23.369], [1.291, 5.998, 19.086], [4.236, 5.999, 24.47], [3.09, 0.751, 24.893], [9.058, 2.445, 19.185], [5.532, 7.749, 24.841], [9.35, 4.266, 20.932], [0.235, 6.002, 22.883], [5.484, 9.503, 22.885], [1.397, 4.374, 21.21], [0.28, 4.25, 24.838], [8.009, 2.5, 23.08], [8.012, 6.001, 23.078], [2.688, 4.242, 19.589], [6.607, 7.744, 21.246], [0.071, 7.837, 17.292], [4.11, 4.222, 21.015], [5.235, 6.015, 20.784], [2.535, 2.627, 15.295], [1.333, 0.709, 21.242], [8.34, 4.251, 24.891], [0.003, 5.974, 20.742], [5.481, 2.502, 22.884], [3.092, 7.752, 24.892], [3.868, 2.525, 19.087], [1.38, 7.702, 21.176], [0.23, 2.5, 22.88], [9.485, 2.5, 24.468], [3.089, 4.251, 24.896], [0.296, 3.968, 17.436], [5.531, 4.25, 24.84], [9.488, 9.5, 24.471], [6.631, 0.778, 21.204], [9.484, 6.0, 24.468], [0.283, 0.752, 24.84], [7.852, 4.131, 19.461], [1.648, 4.251, 23.367], [2.762, 9.502, 23.081], [2.61, 0.748, 19.584], [5.484, 6.0, 22.883], [4.074, 0.823, 21.035], [9.322, 0.654, 20.898], [3.775, 6.031, 19.302], [8.342, 0.753, 24.895], [4.235, 9.501, 24.47], [6.898, 0.751, 23.37], [8.801, 8.894, 15.366], [10.492, 9.471, 20.73], [7.778, 7.776, 19.519], [0.015, 0.059, 16.612], [2.759, 2.502, 23.082], [2.762, 6.0, 23.081], [5.25, 2.494, 20.752], [5.532, 0.752, 24.842], [1.648, 0.75, 23.366], [2.718, 7.869, 19.531], [4.114, 7.786, 21.026], [8.01, 9.501, 23.087], [1.65, 7.751, 23.367], [1.365, 9.531, 19.3], [8.341, 7.748, 24.895], [0.282, 7.752, 24.839], [6.898, 4.251, 23.367], [6.633, 4.189, 21.184], [7.839, 0.753, 19.465], [10.425, 2.464, 20.743], [9.612, 2.531, 15.359], [2.619, 1.013, 17.424], [2.304, 9.431, 15.126], [7.152, 5.972, 16.632], [7.452, 4.327, 17.367], [6.327, 0.732, 16.002], [6.575, 2.433, 19.233], [1.412, 2.52, 19.432], [9.342, 7.714, 20.838], [3.47, 6.275, 16.586], [9.085, 9.483, 18.952], [9.457, 9.213, 16.927], [3.35, 2.513, 16.797], [5.295, 6.028, 16.999], [7.11, 1.2, 14.549], [9.28, 5.857, 18.941], [7.661, 0.402, 17.23], [0.076, 5.686, 17.382], [7.674, 7.614, 17.417], [6.617, 9.478, 19.367], [9.21, 5.797, 16.241], [6.706, 5.998, 19.381], [3.218, 4.306, 17.357], [3.107, 7.817, 17.398], [5.104, 2.144, 16.376], [6.978, 5.919, 14.952], [3.708, 6.697, 14.956]]}, "structure_after_r2SCAN": {"cell_angstrom": [10.5, 10.5, 30.0], "elements": "Si O Si O O Si Si O Si O O O O Si O Si O O O O Si O Si O O Si Si Si O O O O Si O O Si O O O Si O O O Si O Si O O O O O O O Si Si O O O O O O O Si Si Si O Si O O Si O O O Hf O O O Hf Hf O Hf O O O O O O O O O O Hf O O O Hf O O O Hf O O O O O Hf O O O Hf O Hf O Hf Hf O Hf O O O O O Hf Hf O Hf Hf O O O Hf O Hf Hf O O Hf O O O Hf O Hf Hf Rb O Rb W O W O O O W O W W O O O O W O O O O O O O O O", "tags": "000011000110111111111010000111101010110101001101010011001110000000001100122111212212122122211111112122112221221221221211122211112212211221222111111111111111111111111111111", "positions_angstrom": [[4.75, 7.036, 8.452], [2.42, 5.132, 5.706], [0.911, 1.338, 5.97], [9.968, 1.146, 5.202], [8.3, 0.636, 11.802], [7.337, 5.634, 9.109], [4.015, 5.354, 6.083], [6.361, 6.863, 8.662], [9.177, 10.267, 5.634], [10.268, 8.127, 9.707], [5.626, 0.619, 11.642], [8.077, 5.046, 7.804], [1.955, 3.862, 12.282], [4.235, 0.691, 10.816], [6.35, 4.642, 9.943], [0.136, 8.225, 11.298], [3.102, 4.451, 10.047], [9.645, 7.197, 12.102], [4.526, 0.777, 9.218], [2.155, 8.82, 9.076], [1.736, 4.675, 9.203], [4.184, 5.686, 7.692], [2.934, 8.452, 10.445], [8.884, 2.545, 7.916], [4.571, 6.675, 5.295], [6.017, 2.934, 6.058], [1.333, 4.062, 6.299], [6.992, 1.357, 11.206], [1.747, 7.844, 11.433], [7.341, 5.41, 12.277], [3.453, 9.814, 11.144], [9.097, 10.41, 7.274], [0.472, 3.59, 11.642], [2.568, 8.235, 5.314], [3.448, 2.038, 11.243], [8.727, 3.839, 6.943], [0.001, 9.778, 11.806], [7.035, 1.269, 9.569], [7.56, 3.459, 5.854], [8.839, 5.812, 11.708], [10.188, 4.301, 6.306], [7.026, 2.884, 11.72], [1.618, 2.688, 5.464], [0.97, 7.788, 8.667], [1.401, 6.234, 8.889], [9.834, 0.68, 11.298], [4.386, 8.223, 7.391], [0.058, 2.023, 11.888], [6.209, 0.022, 7.31], [9.863, 0.748, 9.694], [0.701, 8.116, 7.132], [10.209, 9.089, 5.114], [0.549, 3.958, 10.061], [3.357, 3.655, 11.447], [6.171, 10.5, 5.68], [0.667, 1.459, 7.57], [8.572, 5.973, 10.113], [4.767, 4.239, 12.037], [4.102, 7.42, 9.923], [5.818, 1.536, 5.219], [7.659, 10.104, 5.104], [1.819, 3.884, 7.821], [4.148, 8.184, 5.768], [5.887, 1.155, 8.42], [1.2, 8.951, 5.828], [4.926, 4.071, 5.666], [9.696, 1.158, 8.16], [5.078, 9.391, 5.179], [9.811, 4.583, 12.214], [6.327, 4.332, 11.544], [1.77, 10.483, 5.84], [5.759, 2.565, 7.629], [4.666, 10.143, 15.272], [3.497, 2.78, 24.346], [-0.503, 9.784, 22.757], [0.775, 6.165, 16.279], [3.152, 9.823, 19.114], [4.504, 9.803, 20.661], [6.163, 8.03, 23.243], [0.521, 6.368, 18.946], [3.5, 6.279, 24.345], [2.354, 1.031, 24.768], [8.345, 2.736, 19.108], [4.796, 8.029, 24.715], [8.631, 4.617, 20.725], [-0.501, 6.282, 22.757], [4.748, 9.783, 22.759], [0.654, 4.651, 21.046], [-0.456, 4.53, 24.712], [7.273, 2.78, 22.954], [7.276, 6.281, 22.952], [1.967, 4.494, 19.446], [5.88, 8.008, 21.11], [-0.915, 8.273, 16.871], [3.352, 4.473, 20.88], [4.492, 6.27, 20.662], [2.659, 2.788, 15.109], [0.628, 0.989, 21.096], [7.604, 4.531, 24.765], [-0.725, 6.323, 20.625], [4.745, 2.782, 22.759], [2.356, 8.031, 24.767], [3.197, 2.796, 18.955], [0.666, 8.001, 21.051], [-0.506, 2.779, 22.754], [8.749, 2.779, 24.342], [2.353, 4.531, 24.77], [-0.717, 4.356, 17.49], [4.795, 4.529, 24.715], [8.752, 9.78, 24.346], [5.886, 1.051, 21.101], [8.748, 6.279, 24.342], [-0.453, 1.032, 24.714], [7.101, 4.405, 19.327], [0.912, 4.531, 23.241], [2.026, 9.781, 22.955], [1.903, 0.994, 19.423], [4.748, 6.28, 22.758], [3.342, 1.078, 20.883], [8.619, 0.937, 20.797], [3.028, 6.269, 19.166], [7.606, 1.032, 24.77], [3.499, 9.781, 24.344], [6.162, 1.031, 23.244], [7.483, 9.803, 15.401], [9.796, 9.776, 20.618], [7.065, 8.024, 19.396], [-0.676, 0.45, 16.36], [2.023, 2.781, 22.956], [2.026, 6.28, 22.955], [4.519, 2.763, 20.658], [4.796, 1.032, 24.716], [0.912, 1.03, 23.24], [2.004, 8.13, 19.379], [3.389, 8.046, 20.878], [7.274, 9.781, 22.961], [0.914, 8.03, 23.241], [0.655, 9.795, 19.139], [7.605, 8.028, 24.769], [-0.454, 8.032, 24.713], [6.161, 4.53, 23.241], [5.891, 4.484, 21.072], [7.122, 1.067, 19.388], [9.73, 2.779, 20.604], [8.728, 3.174, 15.187], [2.015, 1.273, 17.246], [1.899, 9.757, 15.011], [6.372, 6.278, 16.497], [6.72, 4.639, 17.255], [5.941, 0.73, 15.728], [5.874, 2.74, 19.171], [0.711, 2.775, 19.269], [8.604, 8.063, 20.765], [2.709, 6.408, 16.467], [8.452, 9.784, 18.792], [8.634, 9.789, 16.829], [3.065, 2.647, 16.78], [4.522, 6.252, 16.905], [6.439, 1.689, 14.382], [8.502, 6.403, 18.823], [7.111, 0.785, 17.275], [-0.768, 6.061, 17.27], [6.798, 7.912, 17.269], [5.953, 9.759, 19.262], [8.408, 6.138, 16.058], [5.96, 6.271, 19.26], [2.534, 4.468, 17.186], [2.367, 7.993, 17.234], [4.787, 2.036, 16.631], [6.131, 6.206, 14.814], [2.907, 6.729, 14.809]]}, "run_times": ["melt and quench of 2 cells with the learned potential PET-MAD, 64 runs (171 atoms): 2,789 to 5,677 s each on 4 vCPUs (AMD EPYC, Intel Xeon).", "r²SCAN relaxation, 128 runs (171 atoms): 146 to 1,477 s each on 16 vCPUs (AMD EPYC, Intel Xeon).", "HSE06 single point, 4 runs (171 atoms): 483 to 1,180 s each on 16 vCPUs (AMD EPYC, Intel Xeon)."]}